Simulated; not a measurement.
{"material": "amorphous Si₀.₈B₀.₂O₀.₇₆N₀.₇₆ on GaN", "family": "amorphous insulators on GaN and silicon carbide", "design": {"channel": "GaN", "host": "Si", "guest": "B", "share": 0.2, "nitrogen": 0.5}, "what": "one periodic stack of amorphous Si₀.₈B₀.₂O₀.₇₆N₀.₇₆ and GaN(0001), with two interfaces", "formula": "Ga120B11H18N165O46Si44", "method": "Quenched from the melt with the learned potential PET-MAD, and partly relaxed in r²SCAN with the channel's inner planes held. The barriers use this stack's line-up, HSE06 edges for the channel, and dielectric-dependent PBE0 edges for the vibrating glass. The channel is two mirrored halves, whose backs are capped with hydrogen and face each other across a gap.", "check_against_measurements": {"summary": "Barriers for holes were compared with 18 photoemission values from three groups, mostly of simple oxides on GaN. A change of insulator within one group's values was 0.63 eV off, against 1.03 eV for predicting no change, but among the metal oxides alone it was hardly better than predicting no change. Barriers for electrons failed the same check (1.6 eV off, no better than no change), and oxynitrides, the interface's own dipole and the other properties are unchecked.", "properties": {"barrier for holes": {"bar": "missed, with an error in a change of 0.63 eV, where 0.5 was allowed and predicting no change gives 1.03", "least_change_taken_as_resolved": "0.65 eV"}}, "failed": {"barrier for electrons": "an error in a change of 1.63 eV, against a bar of 0.50 and 1.60 for predicting no change"}}, "known_limit": "Against 12 measured cases on GaN and SiC, ten of this method's conduction edges were within about 0.8 eV, as often high as low. MgO's was about 3 eV too low, and that of an oxide of Al and Ti 1.5 eV too high. So a change in the barrier for electrons between insulators was no better than predicting none.", "caveats": ["By our own rule, a cell is partly crystallised if its cations' strongest Bragg peak is over half a perfect crystal's. Glassy ones have 0.15 to 0.4 of it, and some lie between.", "The hybrid's gaps of these glasses can miss those of real films by about 2 eV either way. Silica's is 9.9 eV against a measured 8.9 (Afanas'ev and Stesmans, 2000), and MgO's barriers on GaN are 2.3 eV for holes and 0.1 for electrons, against a measured 1.2 and 2.8 (Supardan and colleagues, 2019)."], "against_photoemission": "This very pair wasn't compared. In the check's SiO₂ on GaN, the barrier for holes is within 0.1 eV of the median of 2 series of measurements (whose values span 1.2 eV). In the check's Si₃N₄ on GaN, the barrier for holes is 0.53 eV above one group's measured value. Nitrogen moves the valence edge, and this design may miss by another amount.", "quench_ps": 13.8, "partly_crystallised": false, "strongest_bragg_peak_of_the_cations": 0.222, "barriers_ev": {"electrons": 3.001, "holes": 0.536}, "r2scan_gap_at_one_k_point_ev": 0.942, "largest_force_left_ev_angstrom": 0.103, "structure_from_learned_potential": {"lattice_angstrom": [[9.567, 5.524, 0.0], [-9.567, 5.524, 0.0], [0.0, 0.0, 47.586]], "sites_fractional": [["Ga", 0.0083, 0.5007, 0.5895], ["Ga", 0.1731, 0.8306, 0.5896], ["Ga", 0.0007, 0.0002, 0.5931], ["Ga", 0.173, 0.325, 0.5893], ["Ga", 0.3355, 0.6621, 0.5863], ["Ga", 0.3319, 0.1612, 0.5886], ["Ga", 0.5057, 0.5035, 0.59], ["Ga", 0.6685, 0.8356, 0.5862], ["Ga", 0.5046, 0.0027, 0.5896], ["Ga", 0.6765, 0.3312, 0.5885], ["Ga", 0.8304, 0.6549, 0.5905], ["Ga", 0.8388, 0.1611, 0.5915], ["N", 0.1703, 0.6637, 0.5747], ["N", 0.3366, 0.9998, 0.5752], ["N", 0.1669, 0.1584, 0.5751], ["N", 0.3376, 0.4955, 0.5751], ["N", 0.4983, 0.8336, 0.575], ["N", 0.5045, 0.3323, 0.5791], ["N", 0.6705, 0.6666, 0.5758], ["N", 0.8385, 0.9978, 0.5757], ["N", 0.6741, 0.1649, 0.5754], ["N", 0.8402, 0.4965, 0.5749], ["N", 0.0, 0.829, 0.5795], ["N", 0.0063, 0.3307, 0.5779], ["Ga", 0.1665, 0.6663, 0.5343], ["Ga", 0.3338, 0.9997, 0.5347], ["Ga", 0.1659, 0.1648, 0.5348], ["Ga", 0.3336, 0.4989, 0.5344], ["Ga", 0.4994, 0.8341, 0.5343], ["Ga", 0.5005, 0.3331, 0.5356], ["Ga", 0.6675, 0.6664, 0.5348], ["Ga", 0.8353, 0.0009, 0.535], ["Ga", 0.6679, 0.1659, 0.535], ["Ga", 0.8347, 0.4999, 0.5346], ["Ga", 0.9999, 0.8335, 0.5366], ["Ga", 0.0003, 0.3327, 0.5359], ["N", 0.0, 0.5, 0.5216], ["N", 0.1667, 0.8333, 0.5216], ["N", 0.0, 0.0, 0.5216], ["N", 0.1667, 0.3333, 0.5216], ["N", 0.3333, 0.6667, 0.5216], ["N", 0.3333, 0.1667, 0.5216], ["N", 0.5, 0.5, 0.5216], ["N", 0.6667, 0.8333, 0.5216], ["N", 0.5, 0.0, 0.5216], ["N", 0.6667, 0.3333, 0.5216], ["N", 0.8333, 0.6667, 0.5216], ["N", 0.8333, 0.1667, 0.5216], ["Ga", 0.0, 0.5, 0.4805], ["Ga", 0.1667, 0.8333, 0.4805], ["Ga", 0.0, 0.0, 0.4805], ["Ga", 0.1667, 0.3333, 0.4805], ["Ga", 0.3333, 0.6667, 0.4805], ["Ga", 0.3333, 0.1667, 0.4805], ["Ga", 0.5, 0.5, 0.4805], ["Ga", 0.6667, 0.8333, 0.4805], ["Ga", 0.5, 0.0, 0.4805], ["Ga", 0.6667, 0.3333, 0.4805], ["Ga", 0.8333, 0.6667, 0.4805], ["Ga", 0.8333, 0.1667, 0.4805], ["N", 0.1667, 0.6667, 0.467], ["N", 0.3333, 1.0, 0.467], ["N", 0.1667, 0.1667, 0.467], ["N", 0.3333, 0.5, 0.467], ["N", 0.5, 0.8333, 0.467], ["N", 0.5, 0.3333, 0.467], ["N", 0.6667, 0.6667, 0.467], ["N", 0.8333, 1.0, 0.467], ["N", 0.6667, 0.1667, 0.467], ["N", 0.8333, 0.5, 0.467], ["N", 0.0, 0.8333, 0.467], ["N", 1.0, 0.3333, 0.467], ["Ga", 0.1667, 0.6667, 0.4259], ["Ga", 0.3333, 1.0, 0.4259], ["Ga", 0.1667, 0.1667, 0.4259], ["Ga", 0.3333, 0.5, 0.4259], ["Ga", 0.5, 0.8333, 0.4259], ["Ga", 0.5, 0.3333, 0.4259], ["Ga", 0.6667, 0.6667, 0.4259], ["Ga", 0.8333, 1.0, 0.4259], ["Ga", 0.6667, 0.1667, 0.4259], ["Ga", 0.8333, 0.5, 0.4259], ["Ga", 0.0, 0.8333, 0.4259], ["Ga", 1.0, 0.3333, 0.4259], ["N", 0.0, 0.5, 0.4124], ["N", 0.1667, 0.8333, 0.4124], ["N", 0.0, 0.0, 0.4124], ["N", 0.1667, 0.3333, 0.4124], ["N", 0.3333, 0.6667, 0.4124], ["N", 0.3333, 0.1667, 0.4124], ["N", 0.5, 0.5, 0.4124], ["N", 0.6667, 0.8333, 0.4124], ["N", 0.5, 0.0, 0.4124], ["N", 0.6667, 0.3333, 0.4124], ["N", 0.8333, 0.6667, 0.4124], ["N", 0.8333, 0.1667, 0.4124], ["Ga", 0.0, 0.5, 0.3713], ["Ga", 0.1667, 0.8333, 0.3713], ["Ga", 0.0, 0.0, 0.3713], ["Ga", 0.1667, 0.3333, 0.3713], ["Ga", 0.3333, 0.6667, 0.3713], ["Ga", 0.3333, 0.1667, 0.3713], ["Ga", 0.5, 0.5, 0.3713], ["Ga", 0.6667, 0.8333, 0.3713], ["Ga", 0.5, 0.0, 0.3713], ["Ga", 0.6667, 0.3333, 0.3713], ["Ga", 0.8333, 0.6667, 0.3713], ["Ga", 0.8333, 0.1667, 0.3713], ["N", 0.1667, 0.6667, 0.3579], ["N", 0.3333, 1.0, 0.3579], ["N", 0.1667, 0.1667, 0.3579], ["N", 0.3333, 0.5, 0.3579], ["N", 0.5, 0.8333, 0.3579], ["N", 0.5, 0.3333, 0.3579], ["N", 0.6667, 0.6667, 0.3579], ["N", 0.8333, 1.0, 0.3579], ["N", 0.6667, 0.1667, 0.3579], ["N", 0.8333, 0.5, 0.3579], ["N", 0.0, 0.8333, 0.3579], ["N", 1.0, 0.3333, 0.3579], ["H", 0.3333, 1.0, 0.3364], ["H", 0.1667, 0.1667, 0.3364], ["H", 0.3333, 0.5, 0.3364], ["H", 0.5, 0.8333, 0.3364], ["H", 0.6667, 0.6667, 0.3364], ["H", 0.6667, 0.1667, 0.3364], ["H", 0.8333, 0.5, 0.3364], ["H", 0.0, 0.8333, 0.3364], ["H", 1.0, 0.3333, 0.3364], ["Ga", 0.0019, 0.4988, 0.0049], ["Ga", 0.1658, 0.8527, 0.999], ["Ga", 0.9958, 0.0097, 0.9978], ["Ga", 0.1711, 0.3297, 0.9917], ["Ga", 0.34, 0.6718, 0.9991], ["Ga", 0.3353, 0.1801, 0.9968], ["Ga", 0.4813, 0.4736, 0.9991], ["Ga", 0.661, 0.8319, 0.006], ["Ga", 0.4903, 0.0041, 0.0007], ["Ga", 0.6612, 0.331, 0.0028], ["Ga", 0.8263, 0.6658, 0.0072], ["Ga", 0.8136, 0.1513, 0.9955], ["N", 0.1677, 0.6749, 0.0096], ["N", 0.3295, 0.0093, 0.015], ["N", 0.1631, 0.1689, 0.0118], ["N", 0.3241, 0.4979, 0.0118], ["N", 0.4957, 0.8385, 0.0148], ["N", 0.5007, 0.3293, 0.0172], ["N", 0.6531, 0.6544, 0.0136], ["N", 0.8278, 0.9999, 0.0147], ["N", 0.6638, 0.1656, 0.0136], ["N", 0.8355, 0.5021, 0.0136], ["N", 0.991, 0.8368, 0.0125], ["N", 0.9918, 0.325, 0.0094], ["Ga", 0.1689, 0.6697, 0.0542], ["Ga", 0.3341, 0.0033, 0.0547], ["Ga", 0.1678, 0.168, 0.0529], ["Ga", 0.3308, 0.4981, 0.0532], ["Ga", 0.4984, 0.8346, 0.0554], ["Ga", 0.4989, 0.332, 0.0561], ["Ga", 0.6625, 0.6634, 0.0556], ["Ga", 0.8345, 0.0018, 0.055], ["Ga", 0.667, 0.1656, 0.0543], ["Ga", 0.8326, 0.4984, 0.0561], ["Ga", 0.0013, 0.8367, 0.0547], ["Ga", 0.9994, 0.3286, 0.0529], ["N", 0.0, 0.5, 0.068], ["N", 0.1667, 0.8333, 0.068], ["N", 0.0, 0.0, 0.068], ["N", 0.1667, 0.3333, 0.068], ["N", 0.3333, 0.6667, 0.068], ["N", 0.3333, 0.1667, 0.068], ["N", 0.5, 0.5, 0.068], ["N", 0.6667, 0.8333, 0.068], ["N", 0.5, 0.0, 0.068], ["N", 0.6667, 0.3333, 0.068], ["N", 0.8333, 0.6667, 0.068], ["N", 0.8333, 0.1667, 0.068], ["Ga", 0.0, 0.5, 0.1092], ["Ga", 0.1667, 0.8333, 0.1092], ["Ga", 0.0, 0.0, 0.1092], ["Ga", 0.1667, 0.3333, 0.1092], ["Ga", 0.3333, 0.6667, 0.1092], ["Ga", 0.3333, 0.1667, 0.1092], ["Ga", 0.5, 0.5, 0.1092], ["Ga", 0.6667, 0.8333, 0.1092], ["Ga", 0.5, 0.0, 0.1092], ["Ga", 0.6667, 0.3333, 0.1092], ["Ga", 0.8333, 0.6667, 0.1092], ["Ga", 0.8333, 0.1667, 0.1092], ["N", 0.1667, 0.6667, 0.1226], ["N", 0.3333, 1.0, 0.1226], ["N", 0.1667, 0.1667, 0.1226], ["N", 0.3333, 0.5, 0.1226], ["N", 0.5, 0.8333, 0.1226], ["N", 0.5, 0.3333, 0.1226], ["N", 0.6667, 0.6667, 0.1226], ["N", 0.8333, 1.0, 0.1226], ["N", 0.6667, 0.1667, 0.1226], ["N", 0.8333, 0.5, 0.1226], ["N", 0.0, 0.8333, 0.1226], ["N", 1.0, 0.3333, 0.1226], ["Ga", 0.1667, 0.6667, 0.1637], ["Ga", 0.3333, 1.0, 0.1637], ["Ga", 0.1667, 0.1667, 0.1637], ["Ga", 0.3333, 0.5, 0.1637], ["Ga", 0.5, 0.8333, 0.1637], ["Ga", 0.5, 0.3333, 0.1637], ["Ga", 0.6667, 0.6667, 0.1637], ["Ga", 0.8333, 1.0, 0.1637], ["Ga", 0.6667, 0.1667, 0.1637], ["Ga", 0.8333, 0.5, 0.1637], ["Ga", 0.0, 0.8333, 0.1637], ["Ga", 1.0, 0.3333, 0.1637], ["N", 0.0, 0.5, 0.1772], ["N", 0.1667, 0.8333, 0.1772], ["N", 0.0, 0.0, 0.1772], ["N", 0.1667, 0.3333, 0.1772], ["N", 0.3333, 0.6667, 0.1772], ["N", 0.3333, 0.1667, 0.1772], ["N", 0.5, 0.5, 0.1772], ["N", 0.6667, 0.8333, 0.1772], ["N", 0.5, 0.0, 0.1772], ["N", 0.6667, 0.3333, 0.1772], ["N", 0.8333, 0.6667, 0.1772], ["N", 0.8333, 0.1667, 0.1772], ["Ga", 0.0, 0.5, 0.2183], ["Ga", 0.1667, 0.8333, 0.2183], ["Ga", 0.0, 0.0, 0.2183], ["Ga", 0.1667, 0.3333, 0.2183], ["Ga", 0.3333, 0.6667, 0.2183], ["Ga", 0.3333, 0.1667, 0.2183], ["Ga", 0.5, 0.5, 0.2183], ["Ga", 0.6667, 0.8333, 0.2183], ["Ga", 0.5, 0.0, 0.2183], ["Ga", 0.6667, 0.3333, 0.2183], ["Ga", 0.8333, 0.6667, 0.2183], ["Ga", 0.8333, 0.1667, 0.2183], ["N", 0.1667, 0.6667, 0.2318], ["N", 0.3333, 1.0, 0.2318], ["N", 0.1667, 0.1667, 0.2318], ["N", 0.3333, 0.5, 0.2318], ["N", 0.5, 0.8333, 0.2318], ["N", 0.5, 0.3333, 0.2318], ["N", 0.6667, 0.6667, 0.2318], ["N", 0.8333, 1.0, 0.2318], ["N", 0.6667, 0.1667, 0.2318], ["N", 0.8333, 0.5, 0.2318], ["N", 0.0, 0.8333, 0.2318], ["N", 1.0, 0.3333, 0.2318], ["H", 0.3333, 1.0, 0.2532], ["H", 0.1667, 0.1667, 0.2532], ["H", 0.3333, 0.5, 0.2532], ["H", 0.5, 0.8333, 0.2532], ["H", 0.6667, 0.6667, 0.2532], ["H", 0.6667, 0.1667, 0.2532], ["H", 0.8333, 0.5, 0.2532], ["H", 0.0, 0.8333, 0.2532], ["H", 1.0, 0.3333, 0.2532], ["N", 0.8527, 0.4428, 0.7744], ["Si", 0.3279, 0.4717, 0.6419], ["O", 0.32, 0.3792, 0.8628], ["B", 0.0147, 0.1687, 0.9439], ["N", 0.546, 0.0391, 0.7383], ["N", 0.8985, 0.9722, 0.8695], ["Si", 0.7841, 0.9564, 0.9485], ["Si", 0.6251, 0.6857, 0.691], ["O", 0.3774, 0.1135, 0.8165], ["N", 0.2648, 0.286, 0.7293], ["O", 0.9617, 0.1509, 0.9163], ["N", 0.315, 0.2962, 0.7925], ["N", 0.6302, 0.2912, 0.8197], ["Si", 0.3153, 0.4443, 0.804], ["N", 0.5177, 0.5578, 0.6322], ["N", 0.2352, 0.8317, 0.627], ["N", 0.2319, 0.6903, 0.6766], ["O", 0.8866, 0.3815, 0.8356], ["O", 0.6753, 0.1825, 0.6752], ["Si", 0.3472, 0.9956, 0.6416], ["Si", 0.4968, 0.8804, 0.8007], ["O", 0.5144, 0.3894, 0.7544], ["O", 0.3517, 0.6358, 0.7234], ["N", 0.5297, 0.9629, 0.9073], ["Si", 0.6818, 0.1552, 0.6418], ["O", 0.9956, 0.5662, 0.7344], ["O", 0.3155, 0.8794, 0.8678], ["O", 0.0239, 0.3255, 0.7551], ["N", 0.1909, 0.9508, 0.9646], ["N", 0.3317, 0.9939, 0.6763], ["Si", 0.867, 0.8557, 0.8972], ["O", 0.6329, 0.8411, 0.6238], ["Si", 0.7431, 0.7579, 0.7443], ["B", 0.5138, 0.1487, 0.8119], ["N", 0.9528, 0.0397, 0.9606], ["N", 0.0092, 0.0566, 0.6319], ["Si", 0.138, 0.9293, 0.7629], ["O", 0.5479, 0.586, 0.9505], ["O", 0.2803, 0.8269, 0.7239], ["N", 0.5612, 0.4137, 0.9163], ["O", 0.582, 0.703, 0.7526], ["O", 0.0354, 0.2569, 0.8667], ["N", 0.8508, 0.2859, 0.7205], ["Si", 0.9371, 0.4074, 0.7471], ["N", 0.7243, 0.0654, 0.9581], ["N", 0.8711, 0.5831, 0.8231], ["Si", 0.3538, 0.8804, 0.9011], ["Si", 0.9074, 0.6079, 0.7572], ["B", 0.1862, 0.4007, 0.9287], ["O", 0.7129, 0.663, 0.6662], ["B", 0.5339, 0.6953, 0.9582], ["N", 0.4092, 0.7979, 0.7701], ["Si", 0.6306, 0.1219, 0.8901], ["O", 0.7417, 0.3216, 0.627], ["N", 0.7109, 0.4258, 0.8675], ["Si", 0.336, 0.3659, 0.6974], ["O", 0.6427, 0.8806, 0.8004], ["B", 0.3234, 0.9853, 0.9503], ["O", 0.1198, 0.4492, 0.9109], ["Si", 0.7566, 0.316, 0.6959], ["Si", 0.1752, 0.1603, 0.6449], ["O", 0.9013, 0.0353, 0.8122], ["O", 0.8427, 0.452, 0.6747], ["Si", 0.1897, 0.6717, 0.6406], ["N", 0.4538, 0.0176, 0.9621], ["N", 0.1123, 0.3075, 0.9526], ["Si", 0.1524, 0.5822, 0.8915], ["Si", 0.1382, 0.1249, 0.7147], ["N", 0.0227, 0.5464, 0.6297], ["Si", 0.9134, 0.1262, 0.8839], ["Si", 0.2699, 0.7579, 0.8445], ["O", 0.1537, 0.7568, 0.8236], ["O", 0.5537, 0.5626, 0.8692], ["O", 0.4072, 0.7909, 0.8269], ["N", 0.2198, 0.1939, 0.681], ["B", 0.8507, 0.9646, 0.6988], ["N", 0.0175, 0.7592, 0.7753], ["Si", 0.8829, 0.5055, 0.855], ["Si", 0.2756, 0.8472, 0.6913], ["O", 0.1711, 0.3891, 0.8214], ["N", 0.9662, 0.0862, 0.7179], ["O", 0.2988, 0.9662, 0.7662], ["Si", 0.7949, 0.9684, 0.7864], ["Si", 0.6194, 0.4653, 0.7284], ["O", 0.0309, 0.7227, 0.9325], ["Si", 0.9173, 0.6201, 0.9098], ["N", 0.6505, 0.2115, 0.9202], ["O", 0.9803, 0.8536, 0.8289], ["Si", 0.1195, 0.8928, 0.9316], ["N", 0.2887, 0.9651, 0.9202], ["Si", 0.4204, 0.6634, 0.7549], ["O", 0.6698, 0.8104, 0.9663], ["Si", 0.8034, 0.4129, 0.809], ["Si", 0.3895, 0.9138, 0.7492], ["Si", 0.5115, 0.7182, 0.6402], ["O", 0.2652, 0.715, 0.9099], ["O", 0.6576, 0.3573, 0.7138], ["N", 0.8079, 0.6761, 0.8954], ["N", 0.7849, 0.0775, 0.7604], ["Si", 0.1668, 0.2906, 0.8476], ["O", 0.8287, 0.4823, 0.9279], ["Si", 0.0054, 0.7393, 0.8126], ["B", 0.6317, 0.2957, 0.8509], ["N", 0.3268, 0.6276, 0.6291], ["B", 0.8854, 0.0606, 0.6454], ["O", 0.4431, 0.5398, 0.8257], ["N", 0.8469, 0.9997, 0.6718], ["O", 0.8369, 0.869, 0.7684], ["O", 0.1279, 0.9847, 0.731], ["B", 0.6607, 0.0598, 0.7498], ["N", 0.2358, 0.3183, 0.6269], ["O", 0.4154, 0.6964, 0.9628], ["N", 0.7675, 0.6138, 0.7423], ["N", 0.9979, 0.5825, 0.8826], ["N", 0.7539, 0.8218, 0.7112], ["N", 0.3417, 0.5068, 0.7707], ["O", 0.6493, 0.3504, 0.9658], ["Si", 0.6684, 0.3606, 0.9328], ["O", 0.2847, 0.1043, 0.6292], ["N", 0.3802, 0.3323, 0.9693], ["N", 0.2899, 0.4671, 0.6771], ["N", 0.1491, 0.1341, 0.8369], ["N", 0.5144, 0.0556, 0.6285], ["Si", 0.3402, 0.6315, 0.6898], ["N", 0.8132, 0.1263, 0.631], ["O", 0.5387, 0.0453, 0.8023], ["O", 0.3196, 0.4346, 0.9215], ["Si", 0.9159, 0.1859, 0.7356], ["B", 0.4378, 0.495, 0.8528], ["N", 0.5227, 0.5068, 0.7048], ["O", 0.7729, 0.1321, 0.8784], ["Si", 0.2503, 0.1416, 0.8088], ["Si", 0.5891, 0.0609, 0.9398], ["O", 0.7628, 0.8822, 0.9177], ["Si", 0.4414, 0.4232, 0.939], ["O", 0.5641, 0.1675, 0.8642], ["O", 0.1342, 0.0298, 0.7868], ["Si", 0.3569, 0.362, 0.7596], ["Si", 0.853, 0.4838, 0.6412], ["O", 0.2226, 0.608, 0.86], ["N", 0.764, 0.5643, 0.627], ["Si", 0.6495, 0.5183, 0.8873], ["B", 0.6657, 0.589, 0.6421], ["O", 0.0216, 0.9277, 0.9121], ["Si", 0.9793, 0.9945, 0.8371], ["N", 0.5087, 0.73, 0.676]]}, "structure_after_r2scan": {"lattice_angstrom": [[9.567, 5.524, 0.0], [-9.567, 5.524, 0.0], [0.0, 0.0, 47.586]], "sites_fractional": [["Ga", 0.0079, 0.5021, 0.5897], ["Ga", 0.1734, 0.8318, 0.5898], ["Ga", 0.0005, 0.0019, 0.5933], ["Ga", 0.173, 0.326, 0.5896], ["Ga", 0.3354, 0.6631, 0.5868], ["Ga", 0.3314, 0.162, 0.5889], ["Ga", 0.5051, 0.5048, 0.5904], ["Ga", 0.6682, 0.837, 0.5865], ["Ga", 0.5047, 0.0046, 0.5898], ["Ga", 0.6764, 0.332, 0.5887], ["Ga", 0.83, 0.656, 0.5907], ["Ga", 0.8385, 0.1622, 0.5918], ["N", 0.1706, 0.665, 0.5748], ["N", 0.3366, 0.0011, 0.5753], ["N", 0.1673, 0.16, 0.5752], ["N", 0.3377, 0.4969, 0.5753], ["N", 0.4979, 0.8346, 0.5751], ["N", 0.5044, 0.3336, 0.5792], ["N", 0.6701, 0.6675, 0.5759], ["N", 0.8382, 0.999, 0.5757], ["N", 0.674, 0.1662, 0.5754], ["N", 0.8399, 0.4975, 0.575], ["N", 0.0003, 0.8301, 0.5795], ["N", 0.0065, 0.3321, 0.5779], ["Ga", 0.1666, 0.6664, 0.5345], ["Ga", 0.3339, 1.0, 0.5349], ["Ga", 0.1659, 0.1651, 0.5349], ["Ga", 0.3336, 0.499, 0.5346], ["Ga", 0.4993, 0.8342, 0.5345], ["Ga", 0.5005, 0.3333, 0.5358], ["Ga", 0.6675, 0.6666, 0.535], ["Ga", 0.8353, 0.001, 0.5352], ["Ga", 0.668, 0.1661, 0.5351], ["Ga", 0.8347, 0.5001, 0.5347], ["Ga", 0.9998, 0.8337, 0.5367], ["Ga", 0.0004, 0.3329, 0.5361], ["N", 0.0, 0.5, 0.5216], ["N", 0.1667, 0.8333, 0.5216], ["N", 0.0, 0.0, 0.5216], ["N", 0.1667, 0.3333, 0.5216], ["N", 0.3333, 0.6667, 0.5216], ["N", 0.3333, 0.1667, 0.5216], ["N", 0.5, 0.5, 0.5216], ["N", 0.6667, 0.8333, 0.5216], ["N", 0.5, 0.0, 0.5216], ["N", 0.6667, 0.3333, 0.5216], ["N", 0.8333, 0.6667, 0.5216], ["N", 0.8333, 0.1667, 0.5216], ["Ga", 0.0, 0.5, 0.4805], ["Ga", 0.1667, 0.8333, 0.4805], ["Ga", 0.0, 0.0, 0.4805], ["Ga", 0.1667, 0.3333, 0.4805], ["Ga", 0.3333, 0.6667, 0.4805], ["Ga", 0.3333, 0.1667, 0.4805], ["Ga", 0.5, 0.5, 0.4805], ["Ga", 0.6667, 0.8333, 0.4805], ["Ga", 0.5, 0.0, 0.4805], ["Ga", 0.6667, 0.3333, 0.4805], ["Ga", 0.8333, 0.6667, 0.4805], ["Ga", 0.8333, 0.1667, 0.4805], ["N", 0.1667, 0.6667, 0.467], ["N", 0.3333, 1.0, 0.467], ["N", 0.1667, 0.1667, 0.467], ["N", 0.3333, 0.5, 0.467], ["N", 0.5, 0.8333, 0.467], ["N", 0.5, 0.3333, 0.467], ["N", 0.6667, 0.6667, 0.467], ["N", 0.8333, 1.0, 0.467], ["N", 0.6667, 0.1667, 0.467], ["N", 0.8333, 0.5, 0.467], ["N", 0.0, 0.8333, 0.467], ["N", 1.0, 0.3333, 0.467], ["Ga", 0.1667, 0.6667, 0.4259], ["Ga", 0.3333, 1.0, 0.4259], ["Ga", 0.1667, 0.1667, 0.4259], ["Ga", 0.3333, 0.5, 0.4259], ["Ga", 0.5, 0.8333, 0.4259], ["Ga", 0.5, 0.3333, 0.4259], ["Ga", 0.6667, 0.6667, 0.4259], ["Ga", 0.8333, 1.0, 0.4259], ["Ga", 0.6667, 0.1667, 0.4259], ["Ga", 0.8333, 0.5, 0.4259], ["Ga", 0.0, 0.8333, 0.4259], ["Ga", 1.0, 0.3333, 0.4259], ["N", 0.0, 0.5, 0.4124], ["N", 0.1667, 0.8333, 0.4124], ["N", 0.0, 0.0, 0.4124], ["N", 0.1667, 0.3333, 0.4124], ["N", 0.3333, 0.6667, 0.4124], ["N", 0.3333, 0.1667, 0.4124], ["N", 0.5, 0.5, 0.4124], ["N", 0.6667, 0.8333, 0.4124], ["N", 0.5, 0.0, 0.4124], ["N", 0.6667, 0.3333, 0.4124], ["N", 0.8333, 0.6667, 0.4124], ["N", 0.8333, 0.1667, 0.4124], ["Ga", 0.0, 0.5, 0.3713], ["Ga", 0.1667, 0.8333, 0.3713], ["Ga", 0.0, 0.0, 0.3713], ["Ga", 0.1667, 0.3333, 0.3713], ["Ga", 0.3333, 0.6667, 0.3713], ["Ga", 0.3333, 0.1667, 0.3713], ["Ga", 0.5, 0.5, 0.3713], ["Ga", 0.6667, 0.8333, 0.3713], ["Ga", 0.5, 0.0, 0.3713], ["Ga", 0.6667, 0.3333, 0.3713], ["Ga", 0.8333, 0.6667, 0.3713], ["Ga", 0.8333, 0.1667, 0.3713], ["N", 0.1667, 0.6667, 0.3579], ["N", 0.3333, 1.0, 0.3579], ["N", 0.1667, 0.1667, 0.3579], ["N", 0.3333, 0.5, 0.3579], ["N", 0.5, 0.8333, 0.3579], ["N", 0.5, 0.3333, 0.3579], ["N", 0.6667, 0.6667, 0.3579], ["N", 0.8333, 1.0, 0.3579], ["N", 0.6667, 0.1667, 0.3579], ["N", 0.8333, 0.5, 0.3579], ["N", 0.0, 0.8333, 0.3579], ["N", 1.0, 0.3333, 0.3579], ["H", 0.3333, 1.0, 0.3364], ["H", 0.1667, 0.1667, 0.3364], ["H", 0.3333, 0.5, 0.3364], ["H", 0.5, 0.8333, 0.3364], ["H", 0.6667, 0.6667, 0.3364], ["H", 0.6667, 0.1667, 0.3364], ["H", 0.8333, 0.5, 0.3364], ["H", 0.0, 0.8333, 0.3364], ["H", 1.0, 0.3333, 0.3364], ["Ga", 0.0024, 0.498, 0.0045], ["Ga", 0.1662, 0.8535, 0.9989], ["Ga", 0.9963, 0.0114, 0.9977], ["Ga", 0.1849, 0.3311, 0.9898], ["Ga", 0.3405, 0.6724, 0.9994], ["Ga", 0.3358, 0.1792, 0.9969], ["Ga", 0.4841, 0.4763, 0.9997], ["Ga", 0.6621, 0.8338, 0.0057], ["Ga", 0.4912, 0.0046, 0.0003], ["Ga", 0.6617, 0.3311, 0.0026], ["Ga", 0.8273, 0.6665, 0.0068], ["Ga", 0.8152, 0.1533, 0.9956], ["N", 0.168, 0.6754, 0.0099], ["N", 0.3304, 0.0091, 0.015], ["N", 0.1645, 0.1691, 0.0118], ["N", 0.3267, 0.4998, 0.0122], ["N", 0.4969, 0.8396, 0.0148], ["N", 0.5015, 0.3297, 0.0171], ["N", 0.6546, 0.6562, 0.0136], ["N", 0.8286, 0.0007, 0.0148], ["N", 0.6638, 0.166, 0.0137], ["N", 0.8359, 0.5026, 0.0135], ["N", 0.9917, 0.8377, 0.0126], ["N", 0.992, 0.3251, 0.0096], ["Ga", 0.1687, 0.6696, 0.0539], ["Ga", 0.3343, 0.0034, 0.0546], ["Ga", 0.1678, 0.1685, 0.0527], ["Ga", 0.3304, 0.498, 0.0533], ["Ga", 0.4985, 0.8349, 0.0552], ["Ga", 0.4989, 0.3318, 0.056], ["Ga", 0.6627, 0.6637, 0.0554], ["Ga", 0.8345, 0.0021, 0.0549], ["Ga", 0.6669, 0.1656, 0.0542], ["Ga", 0.8327, 0.4985, 0.0557], ["Ga", 0.0012, 0.8368, 0.0545], ["Ga", 0.9994, 0.3283, 0.0523], ["N", 0.0, 0.5, 0.068], ["N", 0.1667, 0.8333, 0.068], ["N", 0.0, 0.0, 0.068], ["N", 0.1667, 0.3333, 0.068], ["N", 0.3333, 0.6667, 0.068], ["N", 0.3333, 0.1667, 0.068], ["N", 0.5, 0.5, 0.068], ["N", 0.6667, 0.8333, 0.068], ["N", 0.5, 0.0, 0.068], ["N", 0.6667, 0.3333, 0.068], ["N", 0.8333, 0.6667, 0.068], ["N", 0.8333, 0.1667, 0.068], ["Ga", 0.0, 0.5, 0.1092], ["Ga", 0.1667, 0.8333, 0.1092], ["Ga", 0.0, 0.0, 0.1092], ["Ga", 0.1667, 0.3333, 0.1092], ["Ga", 0.3333, 0.6667, 0.1092], ["Ga", 0.3333, 0.1667, 0.1092], ["Ga", 0.5, 0.5, 0.1092], ["Ga", 0.6667, 0.8333, 0.1092], ["Ga", 0.5, 0.0, 0.1092], ["Ga", 0.6667, 0.3333, 0.1092], ["Ga", 0.8333, 0.6667, 0.1092], ["Ga", 0.8333, 0.1667, 0.1092], ["N", 0.1667, 0.6667, 0.1226], ["N", 0.3333, 1.0, 0.1226], ["N", 0.1667, 0.1667, 0.1226], ["N", 0.3333, 0.5, 0.1226], ["N", 0.5, 0.8333, 0.1226], ["N", 0.5, 0.3333, 0.1226], ["N", 0.6667, 0.6667, 0.1226], ["N", 0.8333, 1.0, 0.1226], ["N", 0.6667, 0.1667, 0.1226], ["N", 0.8333, 0.5, 0.1226], ["N", 0.0, 0.8333, 0.1226], ["N", 1.0, 0.3333, 0.1226], ["Ga", 0.1667, 0.6667, 0.1637], ["Ga", 0.3333, 1.0, 0.1637], ["Ga", 0.1667, 0.1667, 0.1637], ["Ga", 0.3333, 0.5, 0.1637], ["Ga", 0.5, 0.8333, 0.1637], ["Ga", 0.5, 0.3333, 0.1637], ["Ga", 0.6667, 0.6667, 0.1637], ["Ga", 0.8333, 1.0, 0.1637], ["Ga", 0.6667, 0.1667, 0.1637], ["Ga", 0.8333, 0.5, 0.1637], ["Ga", 0.0, 0.8333, 0.1637], ["Ga", 1.0, 0.3333, 0.1637], ["N", 0.0, 0.5, 0.1772], ["N", 0.1667, 0.8333, 0.1772], ["N", 0.0, 0.0, 0.1772], ["N", 0.1667, 0.3333, 0.1772], ["N", 0.3333, 0.6667, 0.1772], ["N", 0.3333, 0.1667, 0.1772], ["N", 0.5, 0.5, 0.1772], ["N", 0.6667, 0.8333, 0.1772], ["N", 0.5, 0.0, 0.1772], ["N", 0.6667, 0.3333, 0.1772], ["N", 0.8333, 0.6667, 0.1772], ["N", 0.8333, 0.1667, 0.1772], ["Ga", 0.0, 0.5, 0.2183], ["Ga", 0.1667, 0.8333, 0.2183], ["Ga", 0.0, 0.0, 0.2183], ["Ga", 0.1667, 0.3333, 0.2183], ["Ga", 0.3333, 0.6667, 0.2183], ["Ga", 0.3333, 0.1667, 0.2183], ["Ga", 0.5, 0.5, 0.2183], ["Ga", 0.6667, 0.8333, 0.2183], ["Ga", 0.5, 0.0, 0.2183], ["Ga", 0.6667, 0.3333, 0.2183], ["Ga", 0.8333, 0.6667, 0.2183], ["Ga", 0.8333, 0.1667, 0.2183], ["N", 0.1667, 0.6667, 0.2318], ["N", 0.3333, 1.0, 0.2318], ["N", 0.1667, 0.1667, 0.2318], ["N", 0.3333, 0.5, 0.2318], ["N", 0.5, 0.8333, 0.2318], ["N", 0.5, 0.3333, 0.2318], ["N", 0.6667, 0.6667, 0.2318], ["N", 0.8333, 1.0, 0.2318], ["N", 0.6667, 0.1667, 0.2318], ["N", 0.8333, 0.5, 0.2318], ["N", 0.0, 0.8333, 0.2318], ["N", 1.0, 0.3333, 0.2318], ["H", 0.3333, 1.0, 0.2532], ["H", 0.1667, 0.1667, 0.2532], ["H", 0.3333, 0.5, 0.2532], ["H", 0.5, 0.8333, 0.2532], ["H", 0.6667, 0.6667, 0.2532], ["H", 0.6667, 0.1667, 0.2532], ["H", 0.8333, 0.5, 0.2532], ["H", 0.0, 0.8333, 0.2532], ["H", 1.0, 0.3333, 0.2532], ["N", 0.8545, 0.4471, 0.7747], ["Si", 0.3262, 0.473, 0.6424], ["O", 0.3197, 0.3827, 0.8634], ["B", 0.0128, 0.1709, 0.9437], ["N", 0.5487, 0.0468, 0.7395], ["N", 0.8983, 0.975, 0.8697], ["Si", 0.7845, 0.9596, 0.9482], ["Si", 0.6263, 0.6899, 0.6914], ["O", 0.3775, 0.1171, 0.8172], ["N", 0.2651, 0.2896, 0.7295], ["O", 0.9547, 0.1503, 0.9166], ["N", 0.3154, 0.2994, 0.7929], ["N", 0.6305, 0.294, 0.8201], ["Si", 0.3161, 0.4476, 0.8044], ["N", 0.5165, 0.5584, 0.6323], ["N", 0.2355, 0.8343, 0.6272], ["N", 0.2334, 0.6947, 0.6767], ["O", 0.8879, 0.3861, 0.8358], ["O", 0.674, 0.1861, 0.6753], ["Si", 0.3477, 0.9987, 0.6418], ["Si", 0.4969, 0.8836, 0.801], ["O", 0.5134, 0.3921, 0.7545], ["O", 0.3507, 0.6373, 0.7237], ["N", 0.5297, 0.9667, 0.9073], ["Si", 0.6828, 0.1579, 0.642], ["O", 0.994, 0.57, 0.7344], ["O", 0.3146, 0.8816, 0.8678], ["O", 0.0263, 0.3329, 0.7549], ["N", 0.1912, 0.9531, 0.9648], ["N", 0.3317, 0.9986, 0.6764], ["Si", 0.8665, 0.8579, 0.8971], ["O", 0.6317, 0.841, 0.624], ["Si", 0.7418, 0.7613, 0.7448], ["B", 0.5136, 0.1518, 0.8125], ["N", 0.9529, 0.0419, 0.9606], ["N", 0.0087, 0.057, 0.6319], ["Si", 0.1379, 0.9326, 0.7631], ["O", 0.5493, 0.5888, 0.9503], ["O", 0.2866, 0.834, 0.7239], ["N", 0.559, 0.4135, 0.9165], ["O", 0.5805, 0.7052, 0.7529], ["O", 0.0371, 0.26, 0.8675], ["N", 0.8508, 0.2896, 0.7206], ["Si", 0.937, 0.4118, 0.7472], ["N", 0.724, 0.0673, 0.9585], ["N", 0.8701, 0.5865, 0.8234], ["Si", 0.3541, 0.8829, 0.9009], ["Si", 0.9064, 0.6114, 0.7575], ["B", 0.185, 0.4029, 0.9285], ["O", 0.713, 0.669, 0.666], ["B", 0.5338, 0.697, 0.9581], ["N", 0.4088, 0.8014, 0.7705], ["Si", 0.6305, 0.1254, 0.8899], ["O", 0.7423, 0.3246, 0.6271], ["N", 0.7105, 0.4286, 0.8679], ["Si", 0.3367, 0.3693, 0.6976], ["O", 0.643, 0.8846, 0.8008], ["B", 0.3237, 0.9868, 0.9502], ["O", 0.1196, 0.4522, 0.9109], ["Si", 0.7558, 0.3186, 0.6962], ["Si", 0.1732, 0.1614, 0.6453], ["O", 0.9012, 0.0389, 0.8127], ["O", 0.8426, 0.4544, 0.6749], ["Si", 0.1901, 0.6746, 0.641], ["N", 0.4545, 0.0199, 0.9621], ["N", 0.1102, 0.3097, 0.9522], ["Si", 0.1515, 0.5851, 0.8914], ["Si", 0.1383, 0.1286, 0.715], ["N", 0.0227, 0.5496, 0.6298], ["Si", 0.9123, 0.1286, 0.8837], ["Si", 0.2694, 0.7601, 0.8443], ["O", 0.153, 0.7588, 0.8237], ["O", 0.5529, 0.5659, 0.8701], ["O", 0.4076, 0.7929, 0.8272], ["N", 0.2194, 0.197, 0.6812], ["B", 0.8506, 0.9688, 0.6989], ["N", 0.0169, 0.7625, 0.7755], ["Si", 0.8825, 0.5092, 0.8551], ["Si", 0.2793, 0.8525, 0.6914], ["O", 0.1718, 0.3918, 0.8219], ["N", 0.9676, 0.0914, 0.7183], ["O", 0.2983, 0.9686, 0.7666], ["Si", 0.7951, 0.9727, 0.7867], ["Si", 0.6189, 0.4688, 0.7286], ["O", 0.0305, 0.7251, 0.933], ["Si", 0.9161, 0.6222, 0.9103], ["N", 0.6533, 0.2151, 0.9203], ["O", 0.9814, 0.8567, 0.8295], ["Si", 0.1193, 0.895, 0.9316], ["N", 0.2879, 0.966, 0.9203], ["Si", 0.4194, 0.6667, 0.7553], ["O", 0.669, 0.8131, 0.9662], ["Si", 0.8035, 0.4166, 0.8093], ["Si", 0.3925, 0.9201, 0.7497], ["Si", 0.5112, 0.7191, 0.6407], ["O", 0.2648, 0.7177, 0.9099], ["O", 0.6578, 0.3609, 0.7141], ["N", 0.8071, 0.6781, 0.8959], ["N", 0.788, 0.0845, 0.7611], ["Si", 0.1674, 0.2931, 0.848], ["O", 0.8274, 0.4875, 0.9294], ["Si", 0.0047, 0.7422, 0.8127], ["B", 0.6308, 0.2986, 0.8512], ["N", 0.3261, 0.6292, 0.6293], ["B", 0.8837, 0.0602, 0.6461], ["O", 0.4436, 0.5426, 0.8263], ["N", 0.8434, 0.0019, 0.6721], ["O", 0.8358, 0.8719, 0.7689], ["O", 0.1289, 0.9889, 0.7313], ["B", 0.6642, 0.0676, 0.7505], ["N", 0.234, 0.3199, 0.6272], ["O", 0.4144, 0.6956, 0.9632], ["N", 0.7659, 0.6168, 0.7428], ["N", 0.996, 0.5842, 0.8832], ["N", 0.7541, 0.825, 0.7117], ["N", 0.3414, 0.5102, 0.7713], ["O", 0.6412, 0.3471, 0.9659], ["Si", 0.6673, 0.3622, 0.9329], ["O", 0.2852, 0.1074, 0.6292], ["N", 0.3751, 0.337, 0.97], ["N", 0.2888, 0.4695, 0.6775], ["N", 0.1493, 0.1369, 0.8373], ["N", 0.5148, 0.0597, 0.6285], ["Si", 0.3403, 0.634, 0.6903], ["N", 0.8135, 0.1293, 0.631], ["O", 0.5377, 0.0475, 0.8032], ["O", 0.3193, 0.4379, 0.9218], ["Si", 0.9177, 0.1908, 0.7359], ["B", 0.4374, 0.4981, 0.8534], ["N", 0.5229, 0.5096, 0.7047], ["O", 0.7724, 0.1354, 0.8782], ["Si", 0.2504, 0.1445, 0.8091], ["Si", 0.59, 0.0641, 0.9397], ["O", 0.7613, 0.8822, 0.9178], ["Si", 0.4411, 0.4262, 0.939], ["O", 0.562, 0.1707, 0.8646], ["O", 0.1346, 0.033, 0.7872], ["Si", 0.3565, 0.3654, 0.76], ["Si", 0.8529, 0.4864, 0.6416], ["O", 0.2211, 0.6105, 0.8601], ["N", 0.7642, 0.5671, 0.6273], ["Si", 0.6488, 0.52, 0.8875], ["B", 0.6661, 0.5926, 0.6423], ["O", 0.0209, 0.9296, 0.9124], ["Si", 0.9798, 0.9975, 0.8372], ["N", 0.5082, 0.7322, 0.6763]]}, "definitions": "The barrier for holes is the channel's valence edge less the insulator's, and that for electrons is the insulator's conduction edge less the channel's. By our own rule, the glass's valence edge passes over one filled level for every 20 anions, which in oxides usually puts it 0.2 to 0.7 eV under the highest, and with nitrogen can put it further. Its conduction edge passes over up to as many empty levels that are spread over fewer than ten atoms.", "run_times": ["r²SCAN and HSE06 on the channel's crystal (4 atoms): 11 s on 16 vCPUs (Intel Xeon).", "melt, quench and vibrations of the glass with PET-MAD, 6 runs (126 atoms): 1,776 to 2,958 s each on 4 vCPUs (AMD EPYC).", "r²SCAN relaxation of the glass in the DFT code, with no result, 2 runs: 561 to 860 s each on 16 vCPUs (Intel Xeon).", "r²SCAN relaxation of the glass in the DFT code, 4 runs (126 atoms): 161 to 242 s each on 16 vCPUs (Intel Xeon).", "levels of the glass in the DFT code, once with HSE06 and twice with dielectric-dependent PBE0, 4 runs (126 atoms): 250 to 568 s each on 16 vCPUs (Intel Xeon).", "melt and quench of the insulator on the channel with PET-MAD, 10 runs (314 atoms): 845 to 1,310 s each on 16 vCPUs (AMD EPYC, Intel Xeon).", "r²SCAN relaxation of the stack in the DFT code, 10 runs (404 atoms): 379 to 2,230 s each on 16 vCPUs (Intel Xeon)."]}